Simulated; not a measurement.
{"formula": "CuInHfTe3", "space_group": "Pnma", "property": "orbital make-up of the electronic states", "method": {"name": "r²SCAN+rVV10, with Löwdin's projections of the states", "program": "our DFT code", "known_error": "In our tests on 61 crystals, our DFT code and VASP agreed within 0.05 eV on a centre and 1 point on a share nine times in ten, but another choice of orbitals often changes a share by 10 to 60% of itself, and typically moves a centre by 0.1 eV, or by 0.3 for an early metal's d and 0.7 for a metal's p."}, "notes": ["Our DFT code projects the states on free atoms' orbitals, made orthogonal by Löwdin's method, and our own script averages over energy, so counts and shares are approximate.", "A shell's centre is the mean energy of the middle 80% of its filled states, over all its element's atoms, and its marks are the means around their 10% and 90% points. Its count includes its share of the bonds, so a formally empty shell has one too.", "The shares of the highest filled and the lowest empty state are means over any states that are degenerate with them. Those within 0.3 eV can differ, since a flatter band nearby can outweigh that state.", "The rest of the states lies in shells that aren't named, such as most elements' outer s, or in no orbital, as between the atoms. Most metals' empty p shells aren't projected on, so their neighbours' counts and shares take in part of that weight.", "These states are calculated without spin–orbit coupling, which would split Hf 5d, In 5p and Te 5p, and could mix or swap the make-up of the band edges.", "The remaining notes are on the crystal's structure and ground state.", "The ground state's band edges weren't searched for again with spin–orbit coupling, so its gap with that may be too wide. The ground state's two gaps alone don't show whether spin–orbit coupling has inverted the bands.", "r²SCAN+rVV10 puts Cu's and Ag's filled d levels too high, so such a compound's gap is typically 0.6 to 1.1 eV too narrow, and can close."], "values": {"filled_shells": {"Cu 3d": {"electrons_per_atom": 9.8, "centre_eV": -3.06, "lower_mark_eV": -4.1, "upper_mark_eV": -1.9}, "In 5s": {"electrons_per_atom": 1.8, "centre_eV": -4.09, "lower_mark_eV": -6.6, "upper_mark_eV": -1.2}, "In 5p": {"electrons_per_atom": 1.2, "centre_eV": null, "lower_mark_eV": null, "upper_mark_eV": -1.9}, "Hf 5d": {"electrons_per_atom": 2.9, "centre_eV": null, "lower_mark_eV": null, "upper_mark_eV": -1.3}, "Te 5s": {"electrons_per_atom": 1.7, "centre_eV": -11.86, "lower_mark_eV": -12.6, "upper_mark_eV": -8.7}, "Te 5p": {"electrons_per_atom": 4.5, "centre_eV": -3.43, "lower_mark_eV": -5.7, "upper_mark_eV": -1.3}}, "shares_within_0.3_eV_of_the_valence_band_top_percent": {"Te 5p": 49, "Hf 5d": 20, "In 5s": 16, "Cu 3d": 8, "In 5p": 2, "Te 5s": 1, "the rest": 3}, "shares_within_0.3_eV_of_the_conduction_band_bottom_percent": {"Hf 5d": 67, "Te 5p": 16, "In 5s": 3, "In 5p": 3, "Te 5s": 2, "Cu 3d": 2, "the rest": 8}, "shares_of_the_highest_filled_state_percent": {"Te 5p": 42, "Hf 5d": 30, "In 5s": 14, "Cu 3d": 7, "Te 5s": 2, "In 5p": 1, "the rest": 4}, "shares_of_the_lowest_empty_state_percent": {"Hf 5d": 68, "Te 5p": 11, "In 5p": 3, "Cu 3d": 3, "Te 5s": 2, "In 5s": 1, "the rest": 11}}, "structure": {"cell": {"a": 15.129, "b": 4.064, "c": 10.877}, "sites": [["Cu", "4c", 0.0101, 0.25, 0.0923], ["In", "4c", 0.2645, 0.25, 0.5344], ["Hf", "4c", 0.4842, 0.25, 0.8185], ["Te", "4c", 0.0995, 0.25, 0.8817], ["Te", "4c", 0.1416, 0.25, 0.2501], ["Te", "4c", 0.4048, 0.25, 0.0659]], "relaxed_in": "r²SCAN+rVV10", "starting_structure": "a calculated one from the Open Quantum Materials Database"}, "ground_state": {"method": "r²SCAN+rVV10", "program": "our DFT code", "energy_above_hull_meV_per_atom": 74, "magnetic_order": "none"}, "notes_on_the_results": {"notes": ["Part of In 5p lies far down, among the s bands, which pull its lower mark down to −12.1 eV, and can pull its centre too, which comes out at −5.43 eV, so neither is given as a value.", "Part of Hf 5d lies far down, among the s bands, which pull its lower mark down to −9.0 eV, and can pull its centre too, which comes out at −3.44 eV, so neither is given as a value.", "Energies are from the valence-band top, and states are counted down to −12 eV, or −17 for In 5s, In 5p, Hf 5d, Te 5s and Te 5p. A shell may have gaps between its marks, so its centre is a mean and needn't be a level. Weight in a distant band can pull a mark far out, and the centre too."]}, "run_times": {"this_property": ["Our DFT code, r²SCAN+rVV10 single point with density of states (24 atoms, 108 k-points, 280-point k-mesh for the density of states): 3.5 min on 16 vCPUs (Intel Xeon)."]}}